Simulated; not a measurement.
{"formula": "CaIr4Si3", "space_group": "P4/mmm", "property": "optical response and colour of a metal", "method": {"name": "r²SCAN", "program": "dft", "known_error": "In our tests on 21 metals, its reflectance near 633 nm missed the measured one by 4 percentage points in the median, but by 19 to 28 in copper, TiN and AuAl₂, and in an earlier test by 38 in VN."}, "notes": ["The spectrum is that of independent particles, without local fields or spin–orbit coupling. The free electrons' damping isn't calculated, but taken as 0.1 eV. The transitions between bands are smeared by 0.1 eV, and their lifetimes, which would smooth peaks and dips, are left out.", "A reflectance is a flat surface's at normal incidence, and the colour is that of its mirror reflection in daylight. They and ε are means over polarisations. The film is free-standing and has that mean ε, and the sunlight is AM1.5G. The sphere is far smaller than the wavelength, and a value for a range is a mean over photon energy. The dip is the lowest clear local minimum from 390 to 750 nm, and its place is only rough.", "The lowest plasmon is taken as the first energy at which ε₁ rises through zero with an ε₂ under 2, or under 5 if that zero is sharp. The strongest peak of energy loss can lie far higher. Over 8 eV ε₁ often grazes zero, so the plasmon can be many eV wide, and another zero could have counted. Its energy hasn't been tested against measurement."], "structure": {"cell": {"a": 4.038, "c": 7.793}, "sites": [["Ca", "1a", 0, 0, 0], ["Ir", "4i", 0, 0.5, 0.316], ["Si", "1b", 0, 0, 0.5], ["Si", "2h", 0.5, 0.5, 0.1621]], "relaxed_in": "r²SCAN", "starting_structure": "a calculated one from the Alexandria database"}, "values": {"unscreened_plasma_energy_of_free_electrons_eV": 5.15, "least_unscreened_plasma_energy_over_polarisations_eV": 4.7, "polarisation_of_plasmon_and_onset": "across c", "lowest_plasmon_eV": 21.16, "interband_onset_eV": null, "reflectance_percent": {"450 nm": 52, "550 nm": 44, "633 nm": 45, "650 nm": 46}, "permittivity_at_633_nm": {"ε1": 1.7, "ε2": 14}, "dip_in_reflectance": {"wavelength_nm": 580, "reflectance_percent": 43}, "interband_ε2": {"0.5 eV": 70, "0.75 eV": 43, "1 eV": 24, "1.25 eV": 16, "1.5 eV": 9.2, "2 eV": 13, "3 eV": 12, "5 eV": 8.2}, "colour_CIELAB": {"L*": 73, "a*": 2, "b*": -7, "C*": 7}, "sunlight_absorbed_by_an_opaque_piece_percent": 42, "daylight_through_a_10_nm_film_percent": 31, "width_of_hyperbolic_range_eV": 0.0, "absorption_of_a_small_sphere_in_water_um2_per_um3": {"400 to 700 nm": 17, "700 to 1350 nm": 8.3}, "mean_interband_ε2_from_800_to_2500_nm": 30}, "ground_state": {"method": "r²SCAN", "program": "dft", "energy_above_hull_meV_per_atom": 37, "magnetic_order": "none"}, "notes_on_the_results": {"notes": ["The free electrons' plasma energy is 5.15 eV (5.4 across c and 4.7 along c). The plasmon is given for light polarised across c, where the crystal conducts best. That polarisation's ε₁ first rises through zero at 1.90 eV, but with an ε₂ of 12 that is too damped to count as a plasmon. The lowest zero that is sharp, or has little loss, is the plasmon at 21.16 eV.", "Up to 8 eV, the mean ε₂ of the transitions between bands has local peaks of 16 at 2.6 eV and 9.0 at 5.3 eV. For light polarised across c, the ε₂ of the transitions between bands is already over 1 at 0.3 eV, the lowest energy that is looked at, so no onset is given. A clear window, in which it stays under 1 just above the plasmon, is looked for only where the plasmon lies under 5 eV.", "At 633 nm, depending on the polarisation, it reflects 44% across c and 49% along c, a contrast of 5 points.", "Between 0.5 and 5 eV, a small sphere of it in water absorbs with its most prominent peak at 3.47 eV, where its cross-section for each volume is 48 μm² per μm³ and ε is −1.1 + 6.3i for the polarisation that absorbs most. The sphere's plasmon needs ε₁ near −3.5 and a small ε₂.", "From 6.44 eV to 6.95 eV, ε₁ is negative for one polarisation and positive for another, and that is the widest of several such stretches. But to count as hyperbolic it has to be larger in size than ε₂ in both, and no such range is 0.05 eV wide. Within that stretch it comes nearest at 6.82 eV, where ε is 0.12 + 6.5i across c and −0.11 + 6.8i along c."]}, "run_times": {"this_property": ["r²SCAN single point with independent-particle optics (8 atoms, 486 k-points, 111 bands, k·p interpolation between the k-points): 67 s on 4 vCPUs (AMD EPYC)."]}}